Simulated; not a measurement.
{"compound": "C12H24Si3", "formula": "C12H24Si3", "g_per_mol": 252.6, "smiles": "C[Si](C)(C)C#C[Si](C)(C)C#C[Si](C)(C)C", "crystal": "The start is a measured structure (at 223 K, Ugolotti et al., 2010, doi:10.1039/b927221f; COD 7105481). As it's used here, it's in Fdd2 and is made of molecules, with 2 C12H24Si3 in a primitive cell.", "method": "Plane-wave PAW DFT in VASP 6.6.1, at 520 eV, without spin–orbit coupling. rev-vdW-DF2 relaxed the crystal, with its cell and in its starting symmetry unless a mode at Γ proved clearly unstable, and the free molecule. r²SCAN-D4, r²SCAN+rVV10 and, in all but the dearest crystals, PBE0-D4 are single points on those structures. The compound is taken to stay this crystal and to evaporate whole: melting, other crystal forms, the loss of a ligand and decomposition weren't calculated, so a value doesn't show that it can be sublimed. Each molecule is in a cube that keeps it over 9 Å from its images, with a dipole correction. The crystal's k-mesh is 3×2×1 for its energies, in a primitive cell of 5.8×9.7×15.8 Å. PBE0's exact exchange is cut off at 7 Å in both phases. No larger or smaller molecule was tried in the vapour. Its vibrations weren't calculated, so it has no vapour pressure, and the crystal's stability is untested.", "known_errors": ["In a check against measurements, rev-vdW-DF2 met our marks for enthalpies and temperatures, but missed our mark for changes between like compounds. They're mostly halides, carbonyls, cyclopentadienyls and β-diketonates, with no amide or alkoxide. Some vibrations, single points and gases' shapes were redone after its first scores.", "On 69 measured crystals the enthalpy's mean error was 13% in rev-vdW-DF2, 13% in r²SCAN-D4, 19% in r²SCAN+rVV10 and 11% in PBE0-D4, with biases of +8%, +3%, +17% and +3%. Part of that is the measurements', as two of one compound differ by 13% on average, in the 39 that have several. In rev-vdW-DF2 the change between 92 like pairs was off by 14 kJ/mol (81% of its mean size), with the right sign in 40 of the 53 changes of 10 kJ/mol or more.", "On 29, the kelvins at which a measured pressure is reached were off by 8%, 12%, 8% and 12%, in that order of methods, and the pressures by a mean 1.0, 1.6, 1.0 and 1.7 powers of ten. For the 16 metal-organics, hypothetical packings included, log10 of the calculated pressure over the measured one averaged +1.2, +1.9, +0.1 and +2.4, and 9 M(acac)3's entropies of sublimation were 12 to 20% too high, which r²SCAN+rVV10's high enthalpies offset.", "Hypothetical packings were off by 24% in 25 enthalpies and 15% in 6 temperatures, in rev-vdW-DF2. The worst temperature, ZrBr4's, was off by -44%.", "A second DFT program, our DFT code, repeated 44 early crystals' static energies on the same structures. It differed by a mean 1.5% in r²SCAN+rVV10, but was always lower in rev-vdW-DF2: by 4 to 7% for compounds with carbon, and by up to 18% for halides.", "In small crystals, 680 eV (six tested) or finer grids (five) moved the static energies by 0.6% at most. Another 3 Å on the least vacuum and the mesh's least repeat (eleven) moved them by up to 0.3%, or 2% in SbI3. A larger cell for the vibrations moved six crystals' entropies by up to 1.6%, and their lowest optical modes by up to 7%, but in 39 whose first cell had forces of over 0.04 eV/Å it moved the entropy by up to 6%, and in 17 of those a low mode by 10 to 58%. ", "For a random 30 early molecules of over 35 atoms, a longer search of the gas's shapes, from another seed, gained at most 0.6 kJ/mol (0.3% of the static energy). "], "spin": {"net_unpaired_electrons": "0", "about": "No other spin of the crystal's own molecule was calculated."}, "sublimation": [{"change": "C12H24Si3, crystal → C12H24Si3, gas", "static_energy_kJ_per_mol": {"rev-vdW-DF2": 115.6, "r²SCAN-D4": 102.9, "r²SCAN+rVV10": 110.8, "PBE0-D4": 107.1, "range": "12.7 kJ/mol, 12% of their mean size"}, "enthalpy_at_298_K_kJ_per_mol_guessed_as_2RT_less": {"rev-vdW-DF2": 110.6, "r²SCAN-D4": 97.9, "r²SCAN+rVV10": 105.8, "PBE0-D4": 102.1, "range": "12.7 kJ/mol, 12% of their mean size"}}], "parts_of_the_first_static_energy_kJ_per_mol": {"parting_the_rigid_molecules_in_rev-vdW-DF2": 119.1, "their_relaxing_in_the_gas_in_rev-vdW-DF2": -3.5, "the_D4_term_of_r²SCAN-D4": 69.6, "the_D4_term_of_PBE0-D4": 117.2}, "in_rev-vdW-DF2": {"mean_bonds_Å": {"measured": {"Si–C": 1.85}, "relaxed_crystal": {"Si–C": 1.864}, "gas": {"Si–C": 1.863}}, "crystal": {"density_g_per_cm3": 1.018, "short_contacts_between_molecules_Å": {"C···H": 2.7, "H···H": 2.41, "C···C": 3.56}, "space_group": "Fdd2", "hall_symbol": "F 2 -2d", "cell_Å_and_degrees": [18.428, 30.987, 5.774, 90.0, 90.0, 90.0], "fractional_sites": "Si 0.7500 0.7500 0.7909; Si 0.5671 0.6752 0.3194; C 0.6836 0.7229 0.6030; C 0.6374 0.7044 0.4860; C 0.7969 0.7091 0.9769; C 0.9953 0.6564 0.0261; C 0.5281 0.7125 0.0958; C 0.6109 0.6272 0.1801; H 0.7563 0.6918 0.0822; H 0.8346 0.7253 0.0973; H 0.8275 0.6855 0.8732; H 0.5199 0.6404 0.6775; H 0.9600 0.6326 0.9392; H 0.9611 0.6831 0.0889; H 0.5082 0.7425 0.1760; H 0.5685 0.7207 0.9621; H 0.9817 0.6970 0.5084; H 0.6509 0.6370 0.0488; H 0.5696 0.6070 0.0940; H 0.6388 0.6069 0.3091"}, "gas": {"C12H24Si3": {"search": "The learned potential OrbMol-v2 relaxed 32 shaken starts, with any groups turned, and no other isomer tried. DFT relaxed the shape that it has in the crystal's start, and the potential's lowest. They ended within 0.3 kJ/mol.", "dipole_D": 0.26, "structure_Å": "Si -1.473 -1.213 -0.007; Si -1.280 3.023 -2.463; Si 2.707 -1.849 2.470; C -1.381 0.375 -0.918; C 0.098 -1.432 0.912; C -1.348 1.433 -1.539; C 1.138 -1.605 1.538; C -1.676 -2.617 -1.230; C -2.897 -1.147 1.209; C -2.975 3.348 -3.206; C -0.815 4.385 -1.257; C 0.014 2.865 -3.814; C 2.696 -3.577 3.204; C 4.140 -1.648 1.273; C 2.793 -0.554 3.827; H -2.607 -2.494 -1.806; H -1.716 -3.583 -0.705; H -0.834 -2.643 -1.937; H -2.959 -2.086 1.781; H -3.850 -0.999 0.679; H -2.765 -0.319 1.920; H -3.266 2.540 -3.894; H -2.978 4.294 -3.770; H -3.743 3.417 -2.421; H -1.558 4.468 -0.449; H 0.165 4.186 -0.796; H -0.759 5.358 -1.771; H 1.005 2.649 -3.388; H 0.088 3.800 -4.394; H -0.238 2.051 -4.511; H 1.843 -3.711 3.888; H 3.621 -3.765 3.773; H 2.620 -4.341 2.416; H 4.083 -2.390 0.461; H 4.135 -0.647 0.816; H 5.102 -1.783 1.792; H 2.774 0.462 3.405; H 3.721 -0.664 4.411; H 1.942 -0.649 4.519"}}}, "run_times": ["r²SCAN single point on a molecule, to choose its spin, in VASP (39 atoms): 78 s on 16 vCPUs (AMD EPYC).", "rev-vdW-DF2 relaxation of a crystal and its cell in VASP (78 atoms): 423 s on 16 vCPUs (AMD EPYC).", "single points on a crystal, up to r²SCAN+rVV10, in VASP (78 atoms): 191 s on 16 vCPUs (AMD EPYC).", "single points on a crystal, up to PBE0, in VASP (78 atoms): 860 s on 16 vCPUs (AMD EPYC).", "rev-vdW-DF2 single point on a molecule in its crystal's shape, in VASP (39 atoms): 147 s on 16 vCPUs (Intel Xeon).", "a search of a molecule's shapes, with the learned potential OrbMol-v2 (39 atoms): 40 s on 8 vCPUs (Intel Xeon).", "rev-vdW-DF2 relaxation of a molecule in VASP, 2 runs (39 atoms): 334 to 651 s each on 16 vCPUs (AMD EPYC, Intel Xeon).", "single points on a molecule, up to r²SCAN+rVV10, in VASP (39 atoms): 358 s on 16 vCPUs (AMD EPYC).", "single points on a molecule, up to PBE0, in VASP (39 atoms): 246 s on 16 vCPUs (Intel Xeon)."]}